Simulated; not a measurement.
{"formula": "C8H34Al2N6O16P4", "space_group": "P-1", "property": "relaxed structure and formation energy", "method": {"name": "r²SCAN+rVV10", "program": "dft", "known_error": "On molecular and organic crystals with hydrogen in our tests, none with a Hubbard U, it put 14 formation energies 0.1 eV per atom below their measured enthalpies, and made volumes 5% too small, on average. Its competing phases and elements may have used any of our builds. Put on one zero, their energies agreed within 0.13 meV per atom in nine of ten, but about one magnetic run in fifty ended in another state."}, "notes": ["The hull is built from a list of measured and predicted phases of these elements, in the same method. Most of those were relaxed by a learned potential and then loosely by DFT, which in a few left the potential's cell as it was.", "The formation energy leaves out zero-point energy, which matters with so much hydrogen, and in our tests those of compounds rich in N–H bonds lay 0.06 to 0.19 eV per atom below their measured enthalpies.", "An organic compound can lie far above the hull and still keep, since its bonds change only over high barriers.", "The groups are judged by their atoms' distances, and leave out bonds to metals.", "A label such as N1 counts that element's sites, in the structure's order.", "The formation energy is relative to N₂ molecules, H₂ molecules, fcc Al, graphite, black P (measured enthalpies usually start from red P or else from white P, which lies higher) and O₂ molecules.", "Our list of phases has no other structure of this formula, so none was compared.", "The gap in r²SCAN+rVV10 is typically 20 to 30% too narrow, by our tests."], "values": {"formation_energy_eV_per_atom": -1.048, "energy_above_hull_meV_per_atom": 52, "cohesive_energy_eV_per_atom": 4.44, "band_gap_eV": 5.89, "gap_is_direct": false, "least_direct_gap_eV": 5.94, "density_g_per_cm3": 1.8, "volume_Å3_per_atom": 8.55, "magnetic_order": "none", "covalent_groups_of_non_metals_per_formula_unit": {"C3H12N2": 2, "C2H10N2": 1, "PO4": 4}, "dimensions_of_bonding": 1, "is_polar": false, "nearest_neighbours_Å": {"N–H": 1.03, "H–C": 1.09, "P–O": 1.51, "Al–O": 1.74}, "neighbours": {"N1, N2 and N3": "3 H at 1.03 to 1.05 Å and 1 C at 1.48 to 1.49 Å", "H1, H2, H3, H5, H13, H15, H16 and H17": "1 C at 1.09 Å", "H4": "1 N at 1.03 Å, facing 1 O at 2.05 Å (N–H···O 139°)", "H6, H8, H9, H10, H11 and H12": "1 N at 1.04 to 1.05 Å, facing 1 O at 1.64 to 1.71 Å (N–H···O 163 to 173°)", "H7 and H14": "1 N at 1.04 Å, facing 1 O at 1.75 Å (N–H···O 162 to 171°)", "Al": "4 O (3 at 1.74 and 1 at 1.75 Å) [AlO₄ tetrahedron]", "C1, C2 and C4": "2 H at 1.09 Å (107 to 108° apart), 1 N at 1.48 to 1.49 Å and 1 C at 1.52 Å (N–C–C 110 to 113°)", "C3": "2 H at 1.09 Å (107° apart) and 2 C at 1.52 Å (C–C–C 114°)", "P1 and P2": "4 O at 1.51 to 1.57 Å", "O1, O2, O3 and O8": "1 P at 1.51 to 1.52 Å", "O4, O5, O6 and O7": "1 P at 1.55 to 1.57 Å and 1 Al at 1.74 to 1.75 Å (P–O–Al 133 to 148°)"}, "lowest_mixture_of_other_formulas": [{"formula": "(NH4)3Al2(PO4)3", "space_group": "C2/c", "share_of_atoms": 0.457, "formation_energy_eV_per_atom": -1.709, "structure_is_from": "the Materials Project"}, {"formula": "(NH4)7(HPO4)2(PO4)", "space_group": "P2_1", "share_of_atoms": 0.248, "formation_energy_eV_per_atom": -1.047, "structure_is_from": "the Materials Project"}, {"formula": "CH4", "space_group": "I-43m", "share_of_atoms": 0.179, "formation_energy_eV_per_atom": -0.258, "structure_is_from": "the Materials Project"}, {"formula": "C", "share_of_atoms": 0.079}, {"formula": "NH3", "space_group": "P2_13", "share_of_atoms": 0.038, "formation_energy_eV_per_atom": -0.365, "structure_is_from": "the Materials Project"}], "energy_above_that_mixture_meV_per_atom": 52}, "structure": {"cell": {"a": 8.529, "b": 8.926, "c": 9.163, "alpha": 97.94, "beta": 116.45, "gamma": 99.35}, "sites": [["N", "2i", 0.0535, 0.2362, 0.0335], ["N", "2i", 0.2035, 0.083, 0.478], ["N", "2i", 0.2311, 0.643, 0.4546], ["H", "2i", -0.0018, 0.4492, 0.0959], ["H", "2i", 0.017, 0.1154, 0.6504], ["H", "2i", 0.0336, 0.3364, 0.244], ["H", "2i", 0.0796, 0.8255, 0.0317], ["H", "2i", 0.075, 0.934, 0.6565], ["H", "2i", 0.0906, 0.2716, 0.9468], ["H", "2i", 0.0981, 0.6463, 0.3782], ["H", "2i", 0.128, 0.1593, 0.0909], ["H", "2i", 0.2282, 0.0672, 0.3752], ["H", "2i", 0.2213, 0.2025, 0.5222], ["H", "2i", 0.2255, 0.546, 0.5072], ["H", "2i", 0.2945, 0.0374, 0.5699], ["H", "2i", 0.2722, 0.7021, 0.2586], ["H", "2i", 0.299, 0.7446, 0.5505], ["H", "2i", 0.3364, 0.4657, 0.1678], ["H", "2i", 0.357, 0.3951, 0.3435], ["H", "2i", 0.4653, 0.6772, 0.4262], ["Al", "2i", 0.4703, 0.7448, 0.001], ["C", "2i", 0.0136, 0.0024, 0.4239], ["C", "2i", 0.0823, 0.3751, 0.1602], ["C", "2i", 0.2821, 0.461, 0.2555], ["C", "2i", 0.3199, 0.6289, 0.3474], ["P", "2i", 0.2541, 0.4193, 0.7553], ["P", "2i", 0.3911, 0.0253, 0.1598], ["O", "2i", 0.1058, 0.36, 0.7978], ["O", "2i", 0.1908, 0.381, 0.5676], ["O", "2i", 0.2364, 0.0354, 0.1986], ["O", "2i", 0.3253, 0.5999, 0.8201], ["O", "2i", 0.3459, 0.8517, 0.0625], ["O", "2i", 0.3777, 0.1288, 0.0329], ["O", "2i", 0.4152, 0.3447, 0.8404], ["O", "2i", 0.4219, 0.9279, 0.6894]], "relaxed_in": "r²SCAN+rVV10", "before_relaxation": {"source": "a measured one from the Crystallography Open Database", "space_group": "P-1", "cell": {"a": 8.647, "b": 8.95, "c": 9.251, "alpha": 98.25, "beta": 115.76, "gamma": 99.7}, "sites": [["N", "2i", 0.0572, 0.234, 0.0309], ["N", "2i", 0.2025, 0.0798, 0.4778], ["N", "2i", 0.2304, 0.6388, 0.4559], ["H", "2i", 0.012, 0.4387, 0.1075], ["H", "2i", 0.0145, 0.1041, 0.6386], ["H", "2i", 0.0433, 0.3338, 0.2349], ["H", "2i", 0.0565, 0.8199, 0.0217], ["H", "2i", 0.062, 0.9425, 0.6445], ["H", "2i", 0.0879, 0.2678, 0.9588], ["H", "2i", 0.1177, 0.6393, 0.3949], ["H", "2i", 0.1248, 0.1726, 0.0787], ["H", "2i", 0.2145, 0.0936, 0.3894], ["H", "2i", 0.234, 0.1722, 0.5475], ["H", "2i", 0.2341, 0.5579, 0.502], ["H", "2i", 0.2719, 0.0206, 0.528], ["H", "2i", 0.2777, 0.6894, 0.2708], ["H", "2i", 0.2873, 0.7272, 0.5347], ["H", "2i", 0.3245, 0.4598, 0.177], ["H", "2i", 0.3396, 0.4005, 0.3324], ["H", "2i", 0.4448, 0.6655, 0.4173], ["Al", "2i", 0.4747, 0.7461, 0.0013], ["C", "2i", 0.0152, 0.0019, 0.4254], ["C", "2i", 0.0827, 0.3699, 0.1595], ["C", "2i", 0.2769, 0.4581, 0.2544], ["C", "2i", 0.3172, 0.6253, 0.3491], ["P", "2i", 0.2543, 0.4178, 0.7602], ["P", "2i", 0.3944, 0.0228, 0.1645], ["O", "2i", 0.1034, 0.363, 0.7969], ["O", "2i", 0.1978, 0.3815, 0.5769], ["O", "2i", 0.239, 0.0291, 0.1993], ["O", "2i", 0.3314, 0.5965, 0.829], ["O", "2i", 0.355, 0.8514, 0.0672], ["O", "2i", 0.385, 0.1285, 0.0431], ["O", "2i", 0.4036, 0.3368, 0.8425], ["O", "2i", 0.4254, 0.9287, 0.6851]]}}, "measured": ["Measured at 298 K: a = 8.647 Å, b = 8.950 Å, c = 9.251 Å, α = 98.25°, β = 115.76° and γ = 99.70° (Sugiyama et al., Acta Crystallographica C, 1999; COD 2009050). The relaxed volume is 2.9% smaller. In the measured cell, the relaxed fractional coordinates put every atom but H within 0.13 Å of its measured place, and every H within 0.39 Å. A measured place of H is often rough, above all where it was found with X-rays, which hardly see H and put it too near the atom that it is bonded to."], "notes_on_the_results": {"notes": ["DFT reaches this structure both by itself and after a learned potential has taken the relaxation's first steps. No distortion of lower symmetry was looked for, except any that an order of spins or orbitals brings, so the crystal may be unstable against one.", "Through its 4 O, Al shares corners with 4 P. Through its 4 O, each P shares corners with 2 Al. That count leaves out N and C.", "The strongest bonds, judged by their lengths, form chains and separate C₃H₁₂N₂ and C₂H₁₀N₂ groups, and the shortest contact between those is H–O at 1.64 Å. Between atoms other than H it is N–O at 2.68 Å.", "No moments survive from a start with parallel spins.", "The band gap is indirect, from the zone-boundary point k = (0, 0.5, 0) to Γ. The least direct gap lies at Γ. Here k is in the reciprocal axes of the conventional cell."]}, "run_times": {"relaxation_and_ground_state": ["The learned potential PET-MAD, first guess at the structure, which DFT may not use (70 atoms): 25 s on 4 vCPUs (Intel Xeon).", "r²SCAN+rVV10 single point, 2 runs (70 atoms, 18 k-points, spin-polarised): 23 to 24 s each on 16 vCPUs (AMD EPYC).", "r²SCAN+rVV10 relaxation, 4 runs (70 atoms): from 19 s (18 k-points, 3 steps) to 34 s (18 k-points, 8 steps) on 16 vCPUs (AMD EPYC), summing to 2.0 min.", "r²SCAN+rVV10 single point with band energies, 2 runs (70 atoms, 3×3×3 k-mesh): 17 s (bands at 14 k-points) and 40 s (bands at 77 k-points) on 16 vCPUs (AMD EPYC).", "Together these used 61 vCPU-minutes."]}}